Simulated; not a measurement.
{"formula": "Ni3Ti2Te3O16", "space_group": "Cm", "property": "altermagnetism and spin splitting", "method": {"name": "r²SCAN+U (U = 2.4 eV on Ni and 1.4 eV on Ti)", "program": "dft", "known_error": "Its classing of a given order agreed with a second analysis for all 137 antiferromagnets in our tests, so it is as sure as the calculated order and structure."}, "notes": ["The values leave out spin–orbit coupling.", "The remaining notes are on the crystal's structure and ground state.", "In our tests on oxides of divalent Mn or Ni, the gap in r²SCAN with a U was mostly too narrow, by up to 1.8 eV.", "r²SCAN+U can choose the wrong magnetic order, or give one to a crystal that really has none."], "structure": {"cell": {"a": 10.481, "b": 5.988, "c": 9.229, "beta": 91.16}, "sites": [["Ni", "2a", 0, 0, 0], ["Ni", "4b", 0.0999, 0.2491, 0.4947], ["Ti", "2a", 0.5409, 0, 0.7505], ["Ti", "2a", 0.8595, 0, 0.3032], ["Te", "2a", 0.3516, 0, 0.5043], ["Te", "4b", 0.2515, 0.2508, 0.0075], ["O", "2a", 0.0107, 0, 0.378], ["O", "2a", 0.1744, 0, 0.1156], ["O", "2a", 0.1936, 0, 0.5981], ["O", "2a", 0.327, 0, 0.9001], ["O", "2a", 0.5023, 0, 0.3935], ["O", "2a", 0.6657, 0, 0.6345], ["O", "2a", 0.6854, 0, 0.1275], ["O", "2a", 0.8232, 0, 0.8901], ["O", "4b", 0.0978, 0.2525, 0.8973], ["O", "4b", 0.277, 0.25, 0.3899], ["O", "4b", 0.3996, 0.2776, 0.1243], ["O", "4b", 0.4394, 0.2105, 0.6364]], "relaxed_in": "r²SCAN+U (U = 2.4 eV on Ni and 1.4 eV on Ti)", "starting_structure": "a calculated one from the Alexandria database"}, "values": {"is_altermagnet": false, "largest_spin_moment_within_a_sphere_μB": 1.69}, "ground_state": {"method": "r²SCAN+U", "program": "dft", "energy_above_hull_meV_per_atom": 141, "magnetic_order": "antiferromagnetic"}, "notes_on_the_results": {"notes": ["In the calculated order, spins are parallel out to 5.03 Å, and opposed in all of the Ni2–Ni2 pairs at 5.24 Å and in none of the Ni1–Ni1 pairs at 5.99 Å. An element's sites are numbered as they come in the structure. The real crystal's pattern can be another.", "It isn't an altermagnet, since a translation takes one spin's atoms to the other's, which makes the two spins' bands the same at every k-point. None of the orders that were searched is one."]}}